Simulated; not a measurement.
{"formula": "MnCoB2", "space_group": "Pmc2_1", "property": "magnetocrystalline anisotropy and orbital moments", "method": {"name": "r²SCAN with spin–orbit coupling, in the projected form, by second variation, summed by tetrahedra, without the spins' canting", "program": "dft", "known_error": "On 20 ferromagnetic metals in our tests, given their measured structures and orders, it had the measured easy direction for 16 and the anisotropy constant within a factor of two for 10, but another order can reverse its sign. r²SCAN has no unique form for spins that can tilt. On 60 random magnets with small cells, in the DFT code but with smearing, older PAW data and coarser k-meshes, the spin–orbit part in its multicollinear form, which we trust less, differed from the projected form's by a median of 21%, and had the other sign for 6."}, "notes": ["The anisotropy field is 2K/M, the magnetic hardness is √(K/μ₀M²), and the bound on the energy product is for a coercivity as large as that field.", "The anisotropy is for 0 K, and includes the dipolar energy. We haven't tested the orbital moments against measurements.", "An element's sites are numbered as they come in the structure.", "The remaining notes are on the crystal's structure and ground state.", "r²SCAN puts the magnetic metals Cr, Fe and Co too low in energy beside many of their compounds, so one that has been made can seem unstable, most of all where that element is among its competing phases.", "r²SCAN can give a metal moments that are too large, or that the real one lacks, and can choose the wrong order."], "values": {"anisotropy_constant_MJ_per_m3": 0.21, "anisotropy_energy_meV_per_magnetic_atom": 0.043, "easy_axis": "b", "hard_axis": "c", "direction_is_clear_of_the_k_point_error": true, "anisotropy_field_T": 0.64, "magnetic_hardness_parameter": 0.62, "bound_on_the_energy_product_kJ_per_m3": 140, "spin_magnetisation_T": 0.84, "orbital_moments_μB": {"spins along b": {"Mn": 0.011, "Co": 0.023}, "spins along a": {"Mn": 0.015, "Co": 0.011}}}, "measured": ["Measured on Co0.5Mn0.5B (alloy, Pnma): saturation moment per atom 0.4245 μB (VSM)."], "structure": {"cell": {"a": 2.977, "b": 3.974, "c": 5.427}, "sites": [["Mn", "2a", 0, 0.1251, 0], ["Co", "2b", 0.5, 0.3656, 0.3579], ["B", "2a", 0, 0.3782, 0.646], ["B", "2b", 0.5, 0.1424, 0.7121]], "relaxed_in": "r²SCAN", "starting_structure": "a calculated one from the Materials Project"}, "ground_state": {"method": "r²SCAN", "program": "dft", "energy_above_hull_meV_per_atom": 63, "magnetic_order": "ferromagnetic"}, "notes_on_the_results": {"notes": ["Spin–orbit coupling is added to the collinear state by second variation. In r²SCAN the spin moments within atomic spheres are Mn 2.20, Co 0.23, B1 −0.08, B2 −0.08 μB.", "The easiest direction is b. Spins along a cost 0.043 meV per magnetic atom more, and along c, the hardest, 0.052. The barrier between the first two is K = 0.213 MJ/m³, to within about 0.051 from the k-points and how they are summed.", "In meV per magnetic atom, the energy along a less that along b is made of +0.054 from spin–orbit coupling in second variation with smearing, +0.003 from removing the smearing and −0.014 from the dipolar fields between the atoms (without a sample's shape). Half the change in each element's spin–orbit energy is Mn −0.103, Co +0.153, B +0.000. That splits what two elements cause together equally between them, and would add up to the first part if second order were exact.", "Orbital moments are means over a site's atoms, projected on orthogonalised (Löwdin) atomic orbitals, in second variation, and positive where parallel to the atom's spin.", "The dipolar part is summed over the spin density of the run without spin–orbit coupling. It leaves out each atom's field on itself, taking an atom to be all the points that lie nearest to it. With touching spheres as the atoms, it would be −0.015 meV per magnetic atom, in place of −0.014.", "In its projected form, r²SCAN sees the spin density only along the direction that is being tested, so a tilt of the spins away from that direction has no exchange field. Symmetry lets the spins cant when they lie along some of these directions. The projected form leaves out the energy of that canting, which can exceed the whole anisotropy, and reverse its sign.", "The finest k-mesh has 6,656 points. The directions' energies are summed on it by tetrahedra, which have no smearing but converge more slowly with the k-mesh. The density, the spin and orbital moments and the elements' shares have a Gaussian smearing of 0.1 eV. The PAW data and the cutoff, of 561 eV, are the defaults of the DFT code.", "The remaining notes are on the crystal's structure and ground state.", "Another structure of this formula, one from OQMD in space group Pmn2_1, lies 20 meV per atom below the crystal."]}, "run_times": {"this_property": ["r²SCAN single point (8 atoms, 832 k-points, spin-polarised): 36 s on 4 vCPUs (Intel Xeon).", "NumPy and SciPy, dipolar sum over the spin density: 3 s on 4 vCPUs (Intel Xeon).", "r²SCAN single point with force-theorem magnetic anisotropy, continued from the converged state (8 atoms, 832 k-points, 6,656-point k-mesh for the non-self-consistent bands, spin-polarised): 5.5 min on 4 vCPUs (Intel Xeon).", "Together these used 25 vCPU-minutes."]}}